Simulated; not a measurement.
{"formula": "Fe3Co4Ir", "space_group": "P4/mmm", "property": "magnetic ground state among collinear orders", "method": {"name": "r²SCAN", "program": "dft", "known_error": "On metals of V to Ni other than oxides and halides in our tests, it told rightly whether a magnet has a net moment or is an antiferromagnet in 82 of 96, made strong magnets' net moments 14% too large on average, and gave moments to 13 of 22 that have no magnetic order. Its competing phases and elements may have used any of our builds. Put on one zero, their energies agreed within 0.13 meV per atom in nine of ten, but about one magnetic run in fifty ended in another state."}, "notes": ["The moments are spins alone, and a site's is that within a sphere whose radius is about 0.4 of its atom's shortest bond.", "A label such as Fe1 counts that element's sites, in the structure's order.", "The values with spin–orbit coupling rest on a further run, with no atom moved and the spins started along c. All the others leave it out.", "Moments that are too large can reverse the polarisation's sign, as they do in iron.", "r²SCAN puts the magnetic metals Cr, Fe and Co too low in energy beside many of their compounds, so one that has been made can seem unstable, most of all where that element is among its competing phases.", "In our tests r²SCAN made most magnetic metals' net moments too large, a few by over half. A weak moment can be several times too large, and even a large one may not be real.", "The magnetic orders were compared without spin–orbit coupling, which is strong on Ir, and can change which is lowest."], "caution": "Some of these results are doubtful; see the notes after them.", "values": {"magnetic_order": "ferromagnetic", "kind_of_order_is_decided_in_this_method": true, "net_moment_μB_per_formula_unit": 17.46, "magnetisation_T": 2.15, "site_moments_μB": {"Fe1": 3.07, "Fe2": 3.15, "Fe3": 3.03, "Co": 2.03, "Ir": 0.89}, "spin_polarisation_at_fermi_level_percent": -61, "with_spin_orbit": {"sizes_of_spin_moments_μB": {"Fe": {"from": 3.02, "to": 3.14}, "Co": 2.01, "Ir": 0.85}, "net_spin_moment_μB_per_formula_unit": 17.34}, "without_it_on_the_same_k_points": {"sizes_of_spin_moments_μB": {"Fe": {"from": 3.02, "to": 3.14}, "Co": 2.02, "Ir": 0.87}, "net_spin_moment_μB_per_formula_unit": 17.37}, "list_of_orders": [{"order": "parallel spins", "energy_meV_per_magnetic_atom": 0}, {"order": "spins opposed in none of the Co–Fe1 pairs at 2.45 Å, none of the Co–Fe3 pairs at 2.45 Å and half of the Co–Fe2 pairs at 2.53 Å", "energy_meV_per_magnetic_atom": 142}, {"order": "spins opposed in none of the Co–Fe1 pairs at 2.45 Å, none of the Co–Fe3 pairs at 2.45 Å and all of the Co–Fe2 pairs at 2.53 Å", "energy_meV_per_magnetic_atom": 192}, {"order": "spins opposed in all of the Co–Fe1 pairs at 2.45 Å, none of the Co–Fe3 pairs at 2.45 Å and none of the Co–Fe2 pairs at 2.53 Å", "energy_meV_per_magnetic_atom": 298}]}, "structure": {"cell": {"a": 4.011, "c": 5.885}, "sites": [["Fe", "1a", 0, 0, 0], ["Fe", "1b", 0, 0, 0.5], ["Fe", "1c", 0.5, 0.5, 0], ["Co", "4i", 0, 0.5, 0.2388], ["Ir", "1d", 0.5, 0.5, 0.5]], "relaxed_in": "r²SCAN", "starting_structure": "a calculated one from the Alexandria database"}, "ground_state": {"method": "r²SCAN", "program": "dft", "energy_above_hull_meV_per_atom": 26}, "notes_on_the_results": {"notes": ["By their coarse meshes of k-points, the list's energies can be several meV off.", "The polarisation is averaged over about 0.1 eV, and is negative since it favours the minority spin.", "This is the lowest state found from 19 collinear starts. The list's distances and energies, per Fe or Co atom, are from rougher runs with fewer k-points, on the structure relaxed from parallel spins. With the two compared states relaxed and with the full k-points, the best other state lies 127 meV per Fe or Co atom higher. The list leaves out further states, from +236 up."]}}